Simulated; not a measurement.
{"material": "amorphous Al₃₈B₃₇Si₂₅ oxynitride with 32% N", "family": "silicate glasses and oxynitrides", "design": {"base": "Si", "second": "Al", "second_percent": 38, "third": "B", "third_percent": 37, "fourth": null, "fourth_percent": 0, "nitrogen": 32}, "nominal_atomic_percent": {"Al": 15.83, "B": 15.41, "N": 18.67, "O": 39.68, "Si": 10.41}, "method": "One cell of this glass, which learned potentials quenched from the melt and DFT then relaxed. One cell's values scatter about the glass's. Springs kept the hot anions from pairing. So fast a quench leaves more disorder than a real glass has, and the composition may really crystallise or unmix. VASP then calculated the cells in r²SCAN+rVV10 at one k-point, without spin. A cell counts as relaxed if no force is over 0.15 eV/Å. A learned potential proposes how the ions follow a strain or a field, and directions in which it slides are pinned. That can leave one cell's modulus a fifth too high. The moduli are Voigt's averages, an upper bound. Neighbours are counted within 1.32 times the cation's usual distance to its three nearest anions, and their means are over the cations. The mean bond length averages each kind of bond's median. The formation energy is from the elements' crystals and molecules, whose runs had their own cutoff and k-meshes, with no correction. The electrons' responses are plain r²SCAN's. The spectrum is of independent electrons on a finer mesh, with the empty bands raised by HSE06's shift. Tauc's line is fitted where α is 30,000 to 200,000 per cm, and no gap is given where it ends well below the cells' lowest transitions. The index is at 633 nm, from ε∞ in a finite field, with that spectrum's dispersion.", "check_against_measurements": {"summary": "Against measurements on dense films and bulk glasses of oxides and oxynitrides, this method's mean error, and its root-mean-square error in a change, were: density 1% low and 5% (45 cases); Young's modulus 18% low and 21% (29 cases); index 1% high and 3% (34 cases); dielectric constant κ 3% low and 37% (76 cases); Tauc gap 13% low and 23% (31 cases, and 1 with no value). Over amorphous materials of all sorts, they were 1% high and 2% for 50 bond lengths, and 1% high and 13% for 53 coordination numbers. No formation energy or thermal conductivity was compared.", "properties": {"density": {"bar": "met", "least_change_taken_as_resolved": "12%"}, "Young's modulus": {"bar": "missed, with an error in a change of 21% (23% among films), against a bar of 11% and 64% for predicting no change", "least_change_taken_as_resolved": "26%"}, "refractive index": {"bar": "missed, with an error in a change of 4.1% among films, against a bar of 3.5% and 19% for predicting no change", "least_change_taken_as_resolved": "7%"}, "dielectric constant κ": {"bar": "missed, with an error in a change of 37% (45% among films), against a bar of 15% and 90% for predicting no change", "least_change_taken_as_resolved": "57%"}, "Tauc gap": {"bar": "missed, with an error in a change of 23%, against a bar of 9% and 39% for predicting no change", "least_change_taken_as_resolved": "26%"}, "mean bond length": {"bar": "missed, with an error in a change of 2.7% among films, against a bar of 2% and 22% for predicting no change", "least_change_taken_as_resolved": "4%"}, "mean coordination number": {"bar": "missed, with an error in a change of 13% (15% among films), against a bar of 10% and 69% for predicting no change", "least_change_taken_as_resolved": "17%"}}}, "caution": "Some of these results are doubtful; see the notes after them.", "atoms_in_the_cell": {"Al": 15, "B": 15, "N": 18, "O": 38, "Si": 10}, "density_g_per_cm3": 2.646, "youngs_modulus_gpa": 130.954, "mean_coordination": 3.775, "mean_bond_length_angstrom": 1.664, "formation_energy_ev_per_atom": -2.269, "bulk_modulus_gpa": 86.957, "shear_modulus_gpa": 52.423, "failures": [], "structure_from_the_learned_potential": {"cubic_cell_side_angstrom": 10.24, "positions_angstrom": {"Al": [[9.466, 2.497, 4.69], [6.796, 8.324, 6.522], [2.199, 9.185, 1.564], [4.162, 8.079, 3.501], [8.738, 8.903, 0.626], [2.763, 1.714, 0.294], [0.274, 3.11, 0.931], [2.298, 4.62, 5.704], [2.559, 0.23, 4.581], [8.987, 5.809, 2.148], [3.975, 5.526, 9.914], [2.548, 10.067, 8.488], [1.196, 2.907, 8.375], [0.684, 7.232, 7.339], [7.828, 5.405, 7.274]], "B": [[9.011, 2.88, 7.314], [2.717, 6.846, 1.548], [4.141, 8.722, 6.199], [6.613, 9.753, 10.138], [3.656, 4.309, 7.565], [1.593, 3.608, 3.587], [2.23, 7.353, 9.357], [9.273, 8.597, 5.427], [5.354, 3.484, 9.516], [5.283, 9.731, 8.005], [4.971, 1.181, 9.328], [6.972, 8.549, 4.047], [0.542, 1.181, 6.723], [8.16, 1.461, 0.828], [4.035, 0.717, 2.498]], "N": [[9.545, 1.661, 0.367], [5.401, 10.064, 9.448], [4.002, 9.56, 7.359], [4.559, 6.271, 3.967], [9.54, 1.892, 6.433], [3.425, 5.593, 1.473], [5.161, 7.703, 6.099], [2.998, 3.922, 4.005], [2.235, 7.68, 0.484], [7.862, 8.503, 5.028], [3.965, 1.191, 3.863], [0.63, 3.894, 4.686], [5.26, 3.723, 2.886], [0.992, 1.011, 8.12], [7.549, 0.169, 0.676], [3.873, 5.154, 6.456], [4.367, 4.112, 8.768], [1.794, 0.17, 0.171]], "O": [[1.684, 3.064, 10.062], [1.449, 0.905, 5.732], [9.037, 5.481, 6.078], [7.898, 3.286, 4.514], [2.579, 7.592, 2.732], [5.994, 8.546, 3.27], [10.176, 6.251, 8.601], [7.446, 5.106, 2.184], [3.63, 1.384, 9.003], [9.529, 1.236, 3.526], [1.206, 3.14, 2.405], [9.808, 6.162, 3.593], [7.539, 2.527, 1.509], [7.795, 5.583, 9.314], [5.804, 4.195, 0.378], [9.077, 7.021, 0.804], [1.575, 10.171, 3.069], [7.131, 8.328, 10.022], [7.68, 3.493, 7.109], [9.678, 9.346, 9.473], [5.848, 2.209, 9.384], [6.451, 5.225, 5.929], [4.012, 1.595, 1.455], [9.633, 8.158, 6.641], [3.904, 9.587, 2.259], [5.239, 6.685, 9.538], [9.672, 9.16, 2.08], [5.389, 2.853, 5.44], [9.808, 4.759, 0.775], [9.753, 3.503, 8.266], [2.345, 3.66, 7.286], [1.215, 6.138, 5.884], [6.488, 9.75, 7.372], [3.385, 8.92, 5.007], [10.197, 9.132, 4.624], [2.615, 6.131, 8.939], [7.251, 7.072, 7.673], [1.803, 8.263, 8.32]], "Si": [[10.182, 10.048, 3.284], [10.18, 5.472, 4.987], [0.235, 0.473, 9.7], [6.727, 6.957, 9.241], [4.949, 6.106, 5.608], [4.447, 2.778, 4.056], [6.805, 3.608, 5.61], [6.583, 3.803, 1.784], [4.081, 5.02, 2.94], [9.359, 5.881, 9.878]]}}, "structure_relaxed_by_dft": {"cubic_cell_side_angstrom": 10.234, "positions_angstrom": {"Al": [[9.45, 2.494, 4.682], [6.807, 8.316, 6.522], [2.206, 9.17, 1.559], [4.156, 8.077, 3.498], [8.726, 8.894, 0.628], [2.775, 1.712, 0.276], [0.276, 3.102, 0.934], [2.296, 4.62, 5.712], [2.549, 0.228, 4.574], [8.992, 5.815, 2.146], [3.973, 5.512, 9.911], [2.549, 10.063, 8.47], [1.192, 2.908, 8.369], [0.677, 7.231, 7.334], [7.824, 5.398, 7.276]], "B": [[8.999, 2.877, 7.315], [2.703, 6.836, 1.541], [4.139, 8.725, 6.193], [6.61, 9.757, 10.148], [3.666, 4.317, 7.557], [1.583, 3.604, 3.592], [2.228, 7.339, 9.34], [9.268, 8.6, 5.43], [5.366, 3.483, 9.508], [5.284, 9.731, 8.004], [4.98, 1.185, 9.32], [6.972, 8.55, 4.032], [0.539, 1.187, 6.708], [8.16, 1.458, 0.839], [4.034, 0.722, 2.49]], "N": [[9.545, 1.648, 0.372], [5.399, 10.057, 9.449], [4.005, 9.572, 7.346], [4.556, 6.27, 3.954], [9.53, 1.897, 6.429], [3.412, 5.577, 1.468], [5.161, 7.711, 6.088], [2.995, 3.919, 4.013], [2.216, 7.666, 0.476], [7.863, 8.489, 5.021], [3.955, 1.194, 3.854], [0.623, 3.894, 4.688], [5.261, 3.72, 2.897], [0.993, 1.005, 8.109], [7.535, 0.17, 0.702], [3.877, 5.159, 6.448], [4.379, 4.11, 8.757], [1.806, 0.16, 0.161]], "O": [[1.685, 3.052, 10.055], [1.454, 0.933, 5.713], [9.034, 5.477, 6.081], [7.884, 3.281, 4.51], [2.577, 7.591, 2.723], [5.98, 8.55, 3.269], [10.173, 6.244, 8.591], [7.447, 5.115, 2.19], [3.64, 1.392, 8.982], [9.525, 1.24, 3.513], [1.195, 3.131, 2.411], [9.816, 6.167, 3.593], [7.554, 2.539, 1.52], [7.793, 5.572, 9.309], [5.792, 4.192, 0.393], [9.08, 7.017, 0.798], [1.573, 10.159, 3.053], [7.131, 8.313, 10.033], [7.665, 3.495, 7.109], [9.672, 9.333, 9.471], [5.869, 2.208, 9.361], [6.448, 5.227, 5.917], [4.02, 1.601, 1.442], [9.621, 8.161, 6.648], [3.899, 9.583, 2.254], [5.229, 6.683, 9.556], [9.633, 9.14, 2.095], [5.383, 2.838, 5.448], [9.806, 4.75, 0.776], [9.744, 3.504, 8.265], [2.339, 3.664, 7.284], [1.217, 6.145, 5.884], [6.495, 9.74, 7.375], [3.37, 8.912, 4.999], [10.198, 9.143, 4.634], [2.614, 6.114, 8.927], [7.227, 7.055, 7.674], [1.812, 8.256, 8.3]], "Si": [[10.175, 10.039, 3.279], [10.175, 5.47, 4.99], [0.239, 0.464, 9.694], [6.72, 6.947, 9.248], [4.946, 6.111, 5.595], [4.441, 2.778, 4.065], [6.795, 3.607, 5.61], [6.584, 3.804, 1.796], [4.074, 5.013, 2.938], [9.359, 5.869, 9.87]]}}, "notes_on_the_results": {"known_limit": "Over the 6 cells of amorphous Al₃₈B₃₇Si₂₅ oxynitride with 32% N, 5 of the 91 B atoms have only two neighbours. The learned potential's fast quench often leaves such atoms, so boron's coordination here, and the properties that depend on it, needn't be a real glass's."}, "run_times": ["melt and quench on the learned potential PET-MAD-S 1.6 (with VASP's single points, to correct its pressure), 6 runs (96 to 103 atoms): 3,001 to 18,207 s each on 4 vCPUs (AMD EPYC, Intel Xeon).", "r²SCAN+rVV10 relaxation in VASP, 6 runs (96 to 103 atoms): 155 to 371 s each on 16 vCPUs (AMD EPYC, Intel Xeon).", "r²SCAN response to a field in VASP, 4 runs (96 to 103 atoms): 804 to 1,352 s each on 16 vCPUs (AMD EPYC).", "r²SCAN+rVV10 force constants in VASP, 4 runs (96 to 103 atoms): 439 to 590 s each on 16 vCPUs (AMD EPYC, Intel Xeon).", "r²SCAN+rVV10 elastic constants in VASP, 5 runs (96 to 103 atoms): 489 to 1,345 s each on 16 vCPUs (AMD EPYC, Intel Xeon).", "HSE06 levels in VASP, 4 runs (96 to 103 atoms): 72 to 119 s each on 16 vCPUs (AMD EPYC, Intel Xeon).", "r²SCAN optical spectrum in VASP, 4 runs (96 to 103 atoms): 334 to 413 s each on 16 vCPUs (AMD EPYC, Intel Xeon).", "r²SCAN+rVV10 elastic constants in VASP, with no result: 1,036 s on 16 vCPUs (AMD EPYC)."]}